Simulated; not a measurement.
{"formula": "Ni4ZnSi", "space_group": "C2/m", "property": "optical response and colour of a metal", "method": {"name": "r²SCAN", "program": "dft", "known_error": "In our tests on 21 metals, its reflectance near 633 nm missed the measured one by 4 percentage points in the median, but by 19 to 28 in copper, TiN and AuAl₂, and in an earlier test by 38 in VN."}, "notes": ["The spectrum is that of independent particles, without local fields or spin–orbit coupling. The free electrons' damping isn't calculated, but taken as 0.1 eV. The transitions between bands are smeared by 0.1 eV, and their lifetimes, which would smooth peaks and dips, are left out.", "A reflectance is a flat surface's at normal incidence, and the colour is that of its mirror reflection in daylight. They and ε are means over polarisations. The film is free-standing and has that mean ε, and the sunlight is AM1.5G. The sphere is far smaller than the wavelength, and a value for a range is a mean over photon energy.", "The lowest plasmon is taken as the first energy at which ε₁ rises through zero with an ε₂ under 2, or under 5 if that zero is sharp. The strongest peak of energy loss can lie far higher. Over 8 eV ε₁ often grazes zero, so the plasmon can be many eV wide, and another zero could have counted. Its energy hasn't been tested against measurement."], "structure": {"cell": {"a": 8.595, "b": 2.589, "c": 6.357, "beta": 112.21}, "sites": [["Ni", "4i", 0.3294, 0, 0.1848], ["Ni", "4i", 0.3491, 0, 0.654], ["Zn", "2a", 0, 0, 0], ["Si", "2c", 0, 0, 0.5]], "relaxed_in": "r²SCAN", "starting_structure": "a calculated one from the Alexandria database"}, "values": {"unscreened_plasma_energy_of_free_electrons_eV": 5.35, "least_unscreened_plasma_energy_over_polarisations_eV": 5.11, "polarisation_of_plasmon_and_onset": "none, as they are those of the mean ε", "lowest_plasmon_eV": 18.71, "interband_onset_eV": null, "reflectance_percent": {"450 nm": 45, "550 nm": 55, "633 nm": 60, "650 nm": 61}, "permittivity_at_633_nm": {"ε1": -7.4, "ε2": 13}, "interband_ε2": {"0.5 eV": 70, "0.75 eV": 38, "1 eV": 31, "1.25 eV": 24, "1.5 eV": 18, "2 eV": 12, "3 eV": 7.9, "5 eV": 7.0}, "plasmonic_quality_−ε1/ε2_at_633_nm": 0.56, "colour_CIELAB": {"L*": 79, "a*": 1, "b*": 10, "C*": 10}, "sunlight_absorbed_by_an_opaque_piece_percent": 36, "daylight_through_a_10_nm_film_percent": 35, "width_of_hyperbolic_range_eV": 0.0, "absorption_of_a_small_sphere_in_water_um2_per_um3": {"400 to 700 nm": 25, "700 to 1350 nm": 5.4}, "mean_interband_ε2_from_800_to_2500_nm": 33}, "ground_state": {"method": "r²SCAN", "program": "dft", "energy_above_hull_meV_per_atom": 92, "magnetic_order": "none"}, "notes_on_the_results": {"notes": ["The free electrons' plasma energy is 5.35 eV (5.6 along a, 5.4 along b and 5.1 perpendicular to the ab plane). The mean ε₁ first rises through zero at 3.11 eV, but with an ε₂ of 7.9 that is too damped to count as a plasmon. The lowest zero that is sharp, or has little loss, is the plasmon at 18.71 eV.", "Up to 8 eV, the mean ε₂ of the transitions between bands has a local peak of 8.5 at 6.3 eV. It is already over 1 at 0.3 eV, the lowest energy that is looked at, so no onset is given. A clear window, in which it stays under 1 just above the plasmon, is looked for only where the plasmon lies under 5 eV.", "At 633 nm, by axis, ε is −11 + 15i along c, −6.2 + 12i along b and −4.7 + 13i perpendicular to the bc plane. Depending on the polarisation, the reflectance runs from 55 to 67%, a contrast of 12 points.", "The absorption of a small sphere of it in water has no strong, clear peak between 0.5 and 5 eV. The sphere's plasmon needs ε₁ near −3.5 and a small ε₂.", "From 5.77 eV to 6.81 eV, ε₁ is negative for one polarisation and positive for another, and that is the widest of several such stretches. But to count as hyperbolic it has to be larger in size than ε₂ in both, and no such range is 0.05 eV wide. Within that stretch it comes nearest at 6.40 eV, where ε is −0.84 + 7.0i nearly perpendicular to the ab plane and 1.3 + 10i along b."]}, "run_times": {"this_property": ["r²SCAN single point with independent-particle optics (6 atoms, 960 k-points, 89 bands, k·p interpolation between the k-points): 2.4 min on 4 vCPUs (Intel Xeon)."]}}